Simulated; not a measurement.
{"formula": "Y3Fe5O12", "space_group": "Ia-3d", "property": "the elastic constants, and the bulk, shear and Young's moduli", "method": {"name": "small strains, starting from the crystal as relaxed in r²SCAN+D4", "program": "our DFT code", "run_in": "r²SCAN+D4", "as_run": ["Our DFT code strained the relaxed crystal, in r²SCAN+D4."], "in_general": "The cell is strained slightly along each independent direction, its atoms are relaxed, and the elastic constants are read from the stresses, in the ground state's own method and magnetic order. The moduli are Hill's means for a dense polycrystal at 0 K. They say how a perfect crystal gives at first, and nothing of when it yields or breaks. Our DFT code, VASP or ABINIT gives the forces and stresses, and our own scripts fit the constants to them. Outside our DFT code they also relax the atoms, and they correct VASP's stress for its cutoff."}, "notes": ["Our DFT code strained the relaxed crystal, in r²SCAN+D4."], "structure": {"cell": {"a": 12.324}, "sites": [["Y", "24c", 0.125, 0, 0.25], ["Fe", "16a", 0, 0, 0], ["Fe", "24d", 0.375, 0, 0.25], ["O", "96h", 0.0273, 0.0569, 0.6504]], "relaxed_in": "r²SCAN+D4", "starting_structure": "a measured one from the Crystallography Open Database"}, "values": {"bulk_modulus_in_GPa": 168, "shear_modulus_in_GPa": 76, "Young's_modulus_in_GPa": 198}, "notes_on_the_results": {"notes": ["Elastic constants in GPa (atoms relaxed under strains of about 1%): C₁₁ = 271, C₁₂ = 116, C₄₄ = 75.0.", "A polycrystal, by Hill's mean: bulk modulus 168 GPa, shear modulus 76.0 GPa, Young's modulus 198 GPa, Poisson's ratio 0.30.", "A scan of these strained cells with the program dftd4 found no sharp step in D4."]}, "run_times": {"this_calculation": ["Our DFT code, r²SCAN+D4 relaxation in a fixed cell for the elastic constants, 3 runs (80 atoms, 3×3×3 k-mesh, spin-polarised): from 2.3 min (1 step) to 7.9 min (6 steps) on 16 vCPUs, summing to 16 min.", "dftd4, D4 dispersion coefficients under strain (80 atoms): 2 s on 4 vCPUs (AMD EPYC).", "Together these used 4.3 vCPU-hours."]}}